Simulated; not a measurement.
{"material": "amorphous SiO₂/largely crystalline HfO₂ with an oxide layer of 50% Ce and 50% Te", "family": "dipole layers between amorphous silica and largely crystalline hafnia", "design": {"dopant": "Ce", "codopant": "Te", "share": 50}, "added_cations_1e14_per_cm2": {"Ce": 3.63, "Te": 3.63}, "method": "Learned potentials made this structure. NEP89 quenched the two films, and PET-MAD relaxed them, and then, with every mass set to 25 u, melted the middle of the stack at 5000 K, held it at 3200 K for 4.5 ps, cooled it to 1400 K in 9 ps and then to 100 K, and relaxed it. r²SCAN at 500 eV (PAW, Γ point, dipole correction) then relaxed it for up to 12 steps, towards 0.12 eV/Å. Atoms tagged 0 stayed where the potentials put them, and those tagged 2 moved as one body. The undoped stacks' and crystalline oxides' values were calculated beforehand in the DFT code, with the same PAW files. A threshold shift is the vacuum step of a blank, which is the same stack with a layer of HfO₂, less this stack's.", "check_against_measurements": "This method missed its check: for six elements, differences between mean shifts were 0.32 V off, where 0.25 was allowed and predicting no change gives 0.44. That supports a large change's direction, and not its size. The other quantities are unchecked. No measured shift was compared for Ce. No measured shift was compared for Te.", "limits": "There is no silicon channel, gate metal or fixed charge, and the layer was put at the interface by hand. The potentials have no explicit long-range electrostatics. PET-MAD's energies favour large dipoles more than r²SCAN's do, so it probably exaggerates differences between layers. The slab's free faces can set its gap. The melt's height is fixed by an assumed volume for each oxide, which the added thickness mostly repeats.", "note": "This is one small glass. Its step scatters from glass to glass by 0.6 to 1.2 V, depending on the layer, so only the mean of many is a prediction. A state's shares are as the DFT code divides it among the atoms, and another division would give other shares.", "zero_of_the_shifts": "The blank only adds HfO₂ to HfO₂, which should shift nothing, yet its vacuum step lies 0.26 ± 0.05 V from that of the stack with no layer, for an unknown cause. So the zero of these shifts is unsure by about that much, and those from the blank were mostly more negative than the measured ones.", "threshold_shift_of_all_cells_V": {"mean": -0.607, "standard_error": 0.07, "cells": 121, "mean_from_the_stack_with_no_layer": -0.352}, "r2SCAN": {"vacuum_step_hafnia_less_silica_eV": -1.003, "slab_gap_eV": 1.3, "highest_filled_state_shares": {"Si": 0.0, "O": 0.93, "Hf": 0.03, "Ce": 0.01, "Te": 0.03}, "lowest_empty_state_shares": {"Si": 0.0, "O": 0.04, "Hf": 0.0, "Ce": 0.95, "Te": 0.0}, "threshold_shift_V": -0.263, "largest_force_left_eV_per_angstrom": 0.108, "dopants": {"Ce": {"effective_coordination_number": 5.58, "oxygen_bond_angstrom": 2.248, "share_of_its_oxygens_on_Si": 0.3, "share_of_its_oxygens_on_Hf": 0.61}, "Te": {"effective_coordination_number": 3.51, "oxygen_bond_angstrom": 1.935, "share_of_its_oxygens_on_Si": 0.21, "share_of_its_oxygens_on_Hf": 0.5}}, "Si_O_Si_bridges": 42, "oxygens_on_one_Si": 12, "O_O_bonds": 0}, "structure_from_the_learned_potentials": {"cell_angstrom": [10.5, 10.5, 30.0], "elements": "Si O Si O O O O O O Si O O Si O O O Si O O O Si O O O Si O O O O O Si O Si Si Si Si Si Si O O O O O Si Si O O O Si O O Si O Si Si O O Si O Si O O O O Si O O O O O Si O O O O Hf O O O O Hf O O Hf O Hf Hf O O O O O Hf O Hf O Hf O Hf Hf Hf O Hf O Hf O Hf O Hf O O Hf O O Hf O Hf O O O O O O Hf Hf Hf Hf O O O O Hf O O O O O O O O O Hf O O Ce O Te Ce O O O O Te O O O Ce O Te Ce Te O O O O O O O", "tags": "110101100111101110000000111110101111000111001001001010011001101110010001122221121222121211112112111212122211222112112211121112211222222211112212111111111111111111111111", "positions_angstrom": [[0.728, 4.073, 10.996], [9.987, 3.16, 11.456], [9.562, 9.841, 6.566], [0.14, 7.773, 12.014], [8.583, 8.67, 5.958], [1.782, 4.217, 12.197], [3.775, 1.625, 11.642], [3.155, 3.699, 8.122], [9.185, 4.072, 5.862], [5.103, 6.458, 13.728], [2.41, 10.188, 10.33], [1.995, 0.148, 12.9], [7.351, 7.44, 9.744], [2.905, 9.26, 7.854], [3.889, 8.102, 9.973], [3.848, 5.44, 14.041], [2.544, 8.847, 9.416], [1.441, 1.63, 7.557], [7.373, 2.01, 6.041], [2.531, 6.176, 7.571], [7.741, 3.559, 6.493], [5.068, 5.57, 7.851], [2.299, 7.861, 5.631], [6.284, 1.317, 8.313], [3.121, 0.159, 11.714], [1.374, 3.112, 9.86], [8.953, 7.385, 10.075], [5.256, 4.374, 11.92], [8.368, 1.82, 12.991], [8.574, 0.166, 7.583], [7.973, 5.426, 13.658], [7.752, 3.458, 8.148], [4.925, 8.318, 11.212], [6.798, 2.634, 9.164], [5.393, 4.936, 10.418], [8.45, 2.964, 11.814], [7.122, 0.737, 7.056], [2.515, 6.272, 5.954], [0.587, 4.054, 7.577], [4.373, 9.618, 12.024], [5.573, 3.573, 9.542], [3.859, 5.429, 9.992], [2.121, 0.061, 5.653], [1.067, 1.28, 5.988], [9.568, 8.124, 13.189], [4.037, 5.784, 5.477], [10.129, 0.573, 5.654], [1.187, 7.934, 9.632], [3.575, 5.255, 8.406], [0.416, 9.106, 7.078], [6.606, 6.003, 10.065], [7.108, 8.424, 6.657], [0.31, 5.561, 10.47], [5.492, 5.781, 6.291], [1.964, 9.177, 6.528], [6.455, 8.498, 10.643], [4.956, 7.052, 12.214], [1.657, 3.068, 8.293], [7.347, 8.009, 8.217], [1.991, 0.713, 14.442], [8.486, 6.91, 13.208], [6.373, 9.893, 6.498], [6.413, 5.559, 14.05], [5.286, 7.728, 14.702], [0.024, 7.167, 10.507], [0.985, 2.749, 5.279], [1.237, 5.369, 5.406], [7.619, 2.366, 10.548], [6.233, 7.219, 6.025], [6.572, 4.59, 5.965], [0.334, 4.105, 5.976], [2.578, 7.527, 14.894], [6.094, 4.21, 18.584], [2.31, 8.204, 22.9], [0.547, 3.271, 24.716], [4.059, 7.091, 23.187], [5.804, 5.684, 22.701], [8.194, 9.85, 17.59], [0.474, 1.784, 21.126], [7.563, 0.464, 24.652], [7.586, 8.289, 18.736], [4.055, 3.275, 24.714], [0.553, 0.462, 24.658], [4.052, 1.84, 23.189], [8.962, 9.09, 20.025], [0.559, 7.088, 23.194], [9.469, 0.396, 20.673], [7.55, 3.274, 24.711], [9.289, 1.552, 19.078], [3.196, 8.412, 17.301], [0.41, 6.538, 20.948], [1.465, 1.535, 18.249], [9.301, 4.424, 24.289], [7.888, 2.228, 17.111], [5.673, 5.393, 20.599], [2.297, 0.427, 22.704], [9.029, 5.573, 20.544], [9.046, 4.296, 18.884], [6.697, 0.509, 16.963], [2.301, 4.423, 24.289], [5.65, 0.389, 20.536], [5.802, 2.955, 22.894], [0.362, 8.179, 19.44], [4.051, 5.715, 24.655], [0.549, 1.837, 23.187], [4.065, 8.523, 24.715], [7.62, 2.79, 19.197], [3.847, 9.949, 19.853], [5.804, 4.425, 24.283], [7.558, 8.524, 24.713], [5.809, 8.207, 22.892], [4.214, 8.119, 19.074], [9.292, 6.898, 18.843], [9.302, 5.684, 22.708], [2.571, 5.687, 20.442], [0.551, 0.562, 15.224], [9.312, 9.676, 24.284], [9.312, 8.205, 22.9], [7.55, 6.781, 21.012], [4.139, 1.674, 21.089], [7.404, 4.181, 20.778], [0.563, 8.52, 24.721], [0.778, 9.799, 20.539], [4.441, 9.052, 15.86], [1.204, 8.667, 15.98], [7.554, 1.84, 23.183], [5.812, 9.673, 24.284], [6.245, 9.084, 20.024], [7.541, 1.399, 20.964], [5.806, 0.431, 22.701], [7.55, 5.716, 24.661], [7.558, 7.09, 23.188], [4.055, 0.464, 24.657], [2.3, 2.952, 22.904], [9.307, 0.43, 22.697], [2.295, 5.679, 22.705], [0.672, 6.616, 16.413], [2.836, 4.978, 16.454], [6.031, 6.837, 18.925], [2.717, 10.03, 15.309], [0.553, 5.712, 24.666], [2.31, 9.673, 24.289], [5.714, 9.042, 17.498], [9.301, 2.958, 22.895], [9.348, 5.298, 16.94], [4.228, 7.014, 21.031], [2.134, 3.375, 17.671], [3.599, 3.372, 12.841], [0.461, 3.46, 16.749], [5.354, 0.309, 15.533], [4.033, 4.402, 20.922], [7.991, 4.391, 12.396], [1.94, 5.764, 15.008], [2.696, 2.157, 14.487], [7.439, 6.329, 17.01], [8.869, 4.885, 14.877], [9.948, 1.094, 17.044], [8.756, 9.506, 12.746], [7.47, 0.211, 13.473], [2.278, 0.9, 20.328], [5.559, 5.625, 17.438], [10.314, 8.39, 14.57], [3.977, 5.839, 18.717], [2.248, 7.533, 19.509], [1.569, 4.358, 19.208], [0.394, 9.267, 17.693], [8.062, 0.286, 15.213], [6.075, 1.328, 18.78]]}, "structure_after_r2SCAN": {"cell_angstrom": [10.5, 10.5, 30.0], "elements": "Si O Si O O O O O O Si O O Si O O O Si O O O Si O O O Si O O O O O Si O Si Si Si Si Si Si O O O O O Si Si O O O Si O O Si O Si Si O O Si O Si O O O O Si O O O O O Si O O O O Hf O O O O Hf O O Hf O Hf Hf O O O O O Hf O Hf O Hf O Hf Hf Hf O Hf O Hf O Hf O Hf O O Hf O O Hf O Hf O O O O O O Hf Hf Hf Hf O O O O Hf O O O O O O O O O Hf O O Ce O Te Ce O O O O Te O O O Ce O Te Ce Te O O O O O O O", "tags": "110101100111101110000000111110101111000111001001001010011001101110010001122221121222121211112112111212122211222112112211121112211222222211112212111111111111111111111111", "positions_angstrom": [[0.714, 4.096, 10.987], [9.981, 3.158, 11.432], [9.562, 9.841, 6.566], [0.156, 7.788, 11.993], [8.583, 8.67, 5.958], [1.752, 4.266, 12.198], [3.709, 1.715, 11.644], [3.155, 3.699, 8.122], [9.185, 4.072, 5.862], [5.122, 6.499, 13.733], [2.385, 10.234, 10.299], [1.928, 0.214, 12.844], [7.338, 7.473, 9.754], [2.905, 9.26, 7.854], [3.865, 8.127, 9.994], [3.83, 5.522, 14.026], [2.529, 8.871, 9.419], [1.441, 1.63, 7.557], [7.373, 2.01, 6.041], [2.531, 6.176, 7.571], [7.741, 3.559, 6.493], [5.068, 5.57, 7.851], [2.299, 7.861, 5.631], [6.284, 1.317, 8.313], [3.081, 0.235, 11.683], [1.376, 3.136, 9.859], [8.939, 7.413, 10.084], [5.252, 4.427, 11.918], [8.324, 1.891, 13.02], [8.574, 0.166, 7.583], [7.995, 5.501, 13.604], [7.752, 3.458, 8.148], [4.91, 8.388, 11.215], [6.794, 2.638, 9.166], [5.39, 4.959, 10.409], [8.444, 2.999, 11.806], [7.122, 0.737, 7.056], [2.515, 6.272, 5.954], [0.587, 4.054, 7.577], [4.348, 9.707, 11.994], [5.577, 3.588, 9.546], [3.855, 5.444, 9.988], [2.121, 0.061, 5.653], [1.067, 1.28, 5.988], [9.61, 8.166, 13.178], [4.037, 5.784, 5.477], [10.129, 0.573, 5.654], [1.172, 7.956, 9.611], [3.575, 5.255, 8.406], [0.416, 9.106, 7.078], [6.592, 6.037, 10.07], [7.108, 8.424, 6.657], [0.284, 5.574, 10.441], [5.492, 5.781, 6.291], [1.964, 9.177, 6.528], [6.44, 8.548, 10.632], [4.959, 7.144, 12.244], [1.657, 3.068, 8.293], [7.347, 8.009, 8.217], [1.939, 0.771, 14.386], [8.46, 7.009, 13.17], [6.373, 9.893, 6.498], [6.432, 5.582, 14.009], [5.329, 7.726, 14.758], [0.014, 7.182, 10.49], [0.985, 2.749, 5.279], [1.237, 5.369, 5.406], [7.61, 2.375, 10.555], [6.233, 7.219, 6.025], [6.572, 4.59, 5.965], [0.334, 4.105, 5.976], [2.635, 7.638, 14.965], [5.857, 4.244, 18.595], [2.157, 8.357, 22.87], [0.394, 3.424, 24.685], [3.906, 7.244, 23.157], [5.651, 5.837, 22.671], [8.067, 9.922, 17.645], [0.319, 1.937, 21.093], [7.41, 0.617, 24.622], [7.417, 8.428, 18.86], [3.902, 3.428, 24.683], [0.4, 0.615, 24.628], [3.899, 1.993, 23.158], [8.823, 9.213, 20.082], [0.406, 7.241, 23.163], [9.331, 0.546, 20.658], [7.398, 3.427, 24.681], [9.147, 1.659, 19.04], [3.06, 8.657, 17.289], [0.256, 6.67, 20.889], [1.31, 1.644, 18.22], [9.148, 4.576, 24.258], [7.785, 2.318, 17.076], [5.52, 5.511, 20.584], [2.144, 0.58, 22.673], [8.871, 5.714, 20.5], [8.908, 4.409, 18.863], [6.626, 0.574, 16.95], [2.148, 4.576, 24.258], [5.49, 0.542, 20.514], [5.65, 3.108, 22.863], [0.203, 8.317, 19.408], [3.898, 5.868, 24.624], [0.396, 1.99, 23.156], [3.912, 8.676, 24.685], [7.481, 2.912, 19.166], [3.713, 10.114, 19.792], [5.651, 4.578, 24.252], [7.405, 8.676, 24.683], [5.656, 8.36, 22.862], [4.088, 8.257, 19.036], [9.108, 7.036, 18.781], [9.149, 5.836, 22.677], [2.403, 5.852, 20.385], [0.549, 0.513, 15.24], [9.159, 9.829, 24.254], [9.159, 8.358, 22.87], [7.41, 6.947, 20.956], [3.998, 1.818, 21.06], [7.257, 4.328, 20.75], [0.41, 8.673, 24.69], [0.623, 9.945, 20.496], [4.401, 9.085, 15.817], [1.216, 8.846, 16.005], [7.401, 1.992, 23.152], [5.658, 9.826, 24.253], [6.034, 9.192, 20.078], [7.392, 1.556, 20.931], [5.653, 0.584, 22.671], [7.397, 5.869, 24.63], [7.406, 7.244, 23.157], [3.902, 0.617, 24.626], [2.147, 3.104, 22.873], [9.154, 0.583, 22.667], [2.142, 5.832, 22.675], [0.697, 6.719, 16.441], [2.712, 4.922, 16.322], [5.951, 6.882, 18.852], [2.759, 10.126, 15.202], [0.4, 5.865, 24.635], [2.157, 9.826, 24.258], [5.606, 9.102, 17.51], [9.148, 3.111, 22.865], [9.29, 5.393, 16.904], [4.087, 7.142, 20.977], [2.002, 3.485, 17.635], [3.589, 3.463, 12.869], [0.329, 3.514, 16.719], [5.388, 0.293, 15.439], [3.856, 4.554, 20.843], [8.015, 4.456, 12.346], [1.868, 5.933, 14.981], [2.563, 2.246, 14.449], [7.286, 5.998, 16.894], [8.956, 5.0, 14.796], [9.85, 1.216, 17.023], [8.862, 9.606, 12.804], [7.523, 0.246, 13.512], [2.132, 1.018, 20.297], [5.394, 5.641, 17.412], [10.384, 8.354, 14.553], [3.792, 6.042, 18.626], [2.098, 7.715, 19.49], [1.414, 4.541, 19.103], [0.267, 9.395, 17.667], [8.101, 0.382, 15.252], [5.97, 1.407, 18.738]]}, "run_times": ["melt and quench of 2 cells with the learned potential PET-MAD, 64 runs (168 atoms): 3,313 to 7,117 s each on 4 vCPUs (AMD EPYC).", "r²SCAN relaxation, 127 runs (168 atoms): 425 to 18,325 s each on 16 vCPUs (AMD EPYC, Intel Xeon).", "HSE06 single point, 4 runs (168 atoms): 764 to 3,109 s each on 16 vCPUs (AMD EPYC, Intel Xeon)."]}